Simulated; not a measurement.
{"formula": "Y3Mn2Sb3O14", "space_group": "R-3m", "property": "surface energy and band edges", "of": {"face": "(1 0 -1 1)", "terminations": ["half a plane of O, with O at 0.23 Å beneath it as cut", "half a plane of O, with 2 O at 1.34 Å and O at 1.43 Å beneath it as cut"]}, "method": {"name": "r²SCAN+U (U = 1.7 eV on Mn) on a slab, with HSE06 for the band edges that are marked so", "program": "dft"}, "notes": ["The cut leaves half of one plane on each side, and a face that ends in a whole plane can have very different values.", "The cut breaks 8.8 Y–O (2.29 to 2.58 Å), 6.6 Mn–O (2.17 to 2.57 Å) and 4.4 Sb–O (1.99 Å) bonds per nm², for the two new faces together.", "The slab's two sides differ, so its energy and stress are their means, and any pair of numbers is in the order of the terminations.", "With a U, the d or f electrons at a face may have several states, and no other was sought.", "The slab is bare and stoichiometric. A learned potential (PET-OMat) chose its cut and starting positions, from which r²SCAN+U relaxed it, with its middle held.", "The values leave out spin–orbit coupling.", "The remaining notes are on the crystal's structure and ground state.", "In our tests on oxides of divalent Mn or Ni, the gap in r²SCAN with a U was mostly too narrow, by up to 1.8 eV.", "r²SCAN+U can choose the wrong magnetic order, or give one to a crystal that really has none."], "caution": "Some of these results are doubtful; see the notes after them.", "values": {"mean_surface_energy_J_per_m2": null, "ionisation_energy_eV": null, "electron_affinity_eV": null}, "structure": {"cell": {"a": 7.39, "c": 17.309}, "sites": [["Y", "9d", 0.5, 0, 0.5], ["Mn", "3a", 0, 0, 0], ["Mn", "3b", 0, 0, 0.5], ["Sb", "9e", 0.5, 0, 0], ["O", "6c", 0, 0, 0.1185], ["O", "18h", 0.1343, 0.8657, 0.6863], ["O", "18h", 0.1521, 0.8479, 0.4449]], "relaxed_in": "r²SCAN+U (U = 1.7 eV on Mn)", "starting_structure": "a calculated one from the Materials Project", "slab": {"atoms": 132, "thickness_A": 18.0, "surface_cell": {"a": 7.39, "b": 12.3, "gamma": 90.0}}}, "ground_state": {"method": "r²SCAN+U", "program": "dft", "energy_above_hull_meV_per_atom": 0, "magnetic_order": "ferrimagnetic", "kind_of_order_is_decided_in_this_method": false}, "notes_on_the_results": {"notes": ["The slab, or the cell that it's set against, may not have kept the crystal's state of spins and orbitals, since the slab has under a quarter of that cell's gap. So its figures are unreliable, and none is given as a value.", "The remaining notes are on the crystal's structure and ground state.", "The magnetic order is undecided, since the lowest states are too close to rank with confidence."], "on_the_method": {"known_error": "None applies, since it gives no value."}}, "run_times": {"this_property": ["The learned potential PET-OMat, first guess at the structure, which DFT may not use (22 atoms): 12 s on 4 vCPUs (Intel Xeon).", "The learned potential PET-OMat, screening and relaxations of candidate slabs, 5 runs: from 69 s (at most 96 atoms, 1 face) to 7.7 min (at most 96 atoms, 8 faces) on 16 vCPUs, summing to 18 min.", "r²SCAN+U single point, 30 runs (spin-polarised): from 21 s (22 atoms, 42 k-points) to 30 min (132 atoms, 40 k-points, cell with vacuum) on 16 vCPUs, summing to 3.7 h.", "r²SCAN+U single point (132 atoms, 40 k-points, spin-polarised, cell with vacuum): 17 min on 32 vCPUs (Intel Xeon).", "r²SCAN+U single point, 2 runs (22 atoms, spin-polarised): 47 s (45 k-points) and 62 s (42 k-points) on 4 vCPUs (Intel Xeon).", "r²SCAN+U relaxation in a fixed cell, 10 runs (spin-polarised, cell with vacuum): from 97 s (66 atoms, 6 k-points, 8 steps) to 27 min (110 atoms, 24 k-points, 11 steps) on 16 vCPUs, summing to 83 min.", "r²SCAN+U single point with band energies, 4 runs (spin-polarised, cell with vacuum): from 9.2 min (110 atoms, 12 k-points, bands at 14 k-points) to 32 min (132 atoms, 40 k-points, bands at 14 k-points) on 16 vCPUs (Intel Xeon), summing to 69 min.", "r²SCAN+U single point with band energies (22 atoms, 3×3×3 k-mesh, bands at 1 k-point, spin-polarised): 18 s on 4 vCPUs (Intel Xeon).", "HSE06 single point, 4 runs (spin-polarised): from 55 s (22 atoms, 3×3×3 k-mesh) to 29 min (88 atoms, 6 k-points, cell with vacuum) on 16 vCPUs (Intel Xeon), summing to 55 min.", "Together these used 129 vCPU-hours.", "These runs were for 7 cuts of its faces together."]}}